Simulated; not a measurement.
{"formula": "YScZn", "space_group": "P6_3/mmc", "property": "optical response and colour of a metal", "method": {"name": "r²SCAN", "program": "dft", "known_error": "In our tests on 21 metals, its reflectance near 633 nm missed the measured one by 4 percentage points in the median, but by 19 to 28 in copper, TiN and AuAl₂, and in an earlier test by 38 in VN."}, "notes": ["The spectrum is that of independent particles, without local fields or spin–orbit coupling. The free electrons' damping isn't calculated, but taken as 0.1 eV. The transitions between bands are smeared by 0.1 eV, and their lifetimes, which would smooth peaks and dips, are left out.", "A reflectance is a flat surface's at normal incidence, and the colour is that of its mirror reflection in daylight. They and ε are means over polarisations. The film is free-standing and has that mean ε, and the sunlight is AM1.5G. The sphere is far smaller than the wavelength, and a value for a range is a mean over photon energy. The dip is the lowest clear local minimum from 390 to 750 nm, and its place is only rough."], "caution": "Some of these results are doubtful; see the notes after them.", "structure": {"cell": {"a": 4.973, "c": 6.415}, "sites": [["Y", "2c", "1/3", "2/3", 0.25], ["Sc", "2a", 0, 0, 0], ["Zn", "2d", "1/3", "2/3", 0.75]], "relaxed_in": "r²SCAN", "starting_structure": "a calculated one from the Alexandria database"}, "values": {"unscreened_plasma_energy_of_free_electrons_eV": null, "polarisation_of_plasmon_and_onset": "none, as they are those of the mean ε", "lowest_plasmon_eV": null, "interband_onset_eV": null, "reflectance_percent": {"450 nm": 39, "550 nm": 37, "633 nm": 46, "650 nm": 50}, "permittivity_at_633_nm": {"ε1": -2.1, "ε2": 9.3}, "dip_in_reflectance": {"wavelength_nm": 570, "reflectance_percent": 35}, "interband_ε2": {"0.5 eV": 59, "0.75 eV": 41, "1 eV": 54, "1.25 eV": 30, "1.5 eV": 19, "2 eV": 8.9, "3 eV": 11, "5 eV": 4.7}, "plasmonic_quality_−ε1/ε2_at_633_nm": 0.23, "colour_CIELAB": {"L*": 68, "a*": 3, "b*": -1, "C*": 4}, "sunlight_absorbed_by_an_opaque_piece_percent": 46, "daylight_through_a_10_nm_film_percent": 42, "width_of_hyperbolic_range_eV": 0.0, "absorption_of_a_small_sphere_in_water_um2_per_um3": {"400 to 700 nm": 19, "700 to 1350 nm": 6.4}, "mean_interband_ε2_from_800_to_2500_nm": 39}, "ground_state": {"method": "r²SCAN", "program": "dft", "energy_above_hull_meV_per_atom": 40, "magnetic_order": "none"}, "notes_on_the_results": {"notes": ["In this method it is a semimetal, whose few free carriers depend on how the Fermi level is smeared. Their plasma energy comes out about 1.5 eV (1.4 across c and 1.7 along c), which is too rough to count as a value, and the plasmon gets none either.", "Up to 8 eV, the mean ε₂ of the transitions between bands has local peaks of 19 at 3.4 eV, 5.7 at 5.8 eV and 5.9 at 7.1 eV. It is already over 1 at 0.3 eV, the lowest energy that is looked at, so no onset is given.", "At 633 nm, by axis, ε is −2.6 + 11i across c and −1.1 + 5.3i along c. Depending on the polarisation, it reflects 50% across c and 37% along c, a contrast of 13 points.", "Between 0.5 and 5 eV, a small sphere of it in water absorbs with its most prominent peak at 1.96 eV, where its cross-section for each volume is 23 μm² per μm³ and ε is −1.1 + 5.2i for the polarisation that absorbs most. By 5 eV that cross-section has risen further, to 111. The sphere's plasmon needs ε₁ near −3.5 and a small ε₂.", "From 0.40 eV to 0.79 eV, ε₁ is negative for one polarisation and positive for another, and that is the widest of several such stretches. But to count as hyperbolic it has to be larger in size than ε₂ in both, and no such range is 0.05 eV wide. Within that stretch it comes nearest at 0.53 eV, where ε is 19 + 52i across c and −22 + 61i along c.", "The remaining notes are on the crystal's structure and ground state.", "Another structure of this formula, one from OQMD in space group Pnma, lies 36 meV per atom below the crystal."]}, "run_times": {"this_property": ["r²SCAN single point with independent-particle optics (6 atoms, 567 k-points, 96 bands, k·p interpolation between the k-points): 55 s on 4 vCPUs (Intel Xeon)."]}}